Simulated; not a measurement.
{"formula": "WMoTeSe3", "space_group": "P-6m2", "property": "orbital make-up of the electronic states", "method": {"name": "r²SCAN+rVV10, with Löwdin's projections of the states", "program": "our DFT code", "known_error": "In our tests on 61 crystals, our DFT code and VASP agreed within 0.05 eV on a centre and 1 point on a share nine times in ten, but another choice of orbitals often changes a share by 10 to 60% of itself, and typically moves a centre by 0.1 eV, or by 0.3 for an early metal's d and 0.7 for a metal's p."}, "notes": ["Our DFT code projects the states on free atoms' orbitals, made orthogonal by Löwdin's method, and our own script averages over energy, so counts and shares are approximate.", "A shell's centre is the mean energy of the middle 80% of its filled states, over all its element's atoms, and its marks are the means around their 10% and 90% points. Its count includes its share of the bonds, so a formally empty shell has one too.", "Energies are from the valence-band top, and states are counted down to −17 eV. A shell may have gaps between its marks, so its centre is a mean and needn't be a level. Weight in a distant band can pull a mark far out, and the centre too.", "The shares of the highest filled and the lowest empty state are means over any states that are degenerate with them. Those within 0.3 eV can differ, since a flatter band nearby can outweigh that state.", "The rest of the states lies in shells that aren't named, such as most elements' outer s, or in no orbital, as between the atoms. Most metals' empty p shells aren't projected on, so their neighbours' counts and shares take in part of that weight.", "These states are calculated without spin–orbit coupling, which would split Se 4p, Te 5p and W 5d.", "The remaining notes are on the crystal's structure and ground state.", "Without spin–orbit coupling, a narrow gap in r²SCAN+rVV10 of a compound of Sb, Te, Hg or Tl can be too wide as well as too narrow."], "values": {"filled_shells": {"W 5d": {"electrons_per_atom": 5.0, "centre_eV": -3.41, "lower_mark_eV": null, "upper_mark_eV": -1.1}, "Mo 4d": {"electrons_per_atom": 5.4, "centre_eV": -2.83, "lower_mark_eV": -7.0, "upper_mark_eV": -0.8}, "Te 5s": {"electrons_per_atom": 1.8, "centre_eV": -11.38, "lower_mark_eV": -12.9, "upper_mark_eV": -6.2}, "Te 5p": {"electrons_per_atom": 4.0, "centre_eV": -3.27, "lower_mark_eV": -5.9, "upper_mark_eV": -0.8}, "Se 4p": {"electrons_per_atom": 4.2, "centre_eV": -3.94, "lower_mark_eV": -6.2, "upper_mark_eV": -1.9}}, "shares_within_0.3_eV_of_the_valence_band_top_percent": {"Te 5p": 50, "Mo 4d": 43, "W 5d": 2, "Se 4p": 1, "the rest": 4}, "shares_within_0.3_eV_of_the_conduction_band_bottom_percent": {"Mo 4d": 62, "Se 4p": 18, "W 5d": 10, "Te 5p": 4, "the rest": 6}, "shares_of_the_highest_filled_state_percent": {"Te 5p": 90, "Mo 4d": 7, "the rest": 3}, "shares_of_the_lowest_empty_state_percent": {"Mo 4d": 82, "Se 4p": 11, "the rest": 7}}, "structure": {"cell": {"a": 3.356, "c": 26.845}, "sites": [["W", "2g", 0, 0, 0.2426], ["Mo", "1c", "1/3", "2/3", 0], ["Mo", "1d", "1/3", "2/3", 0.5], ["Te", "2g", 0, 0, 0.4304], ["Se", "2g", 0, 0, 0.0611], ["Se", "2h", "1/3", "2/3", 0.1813], ["Se", "2h", "1/3", "2/3", 0.304]], "relaxed_in": "r²SCAN+rVV10", "starting_structure": "a calculated one from the Alexandria database"}, "ground_state": {"method": "r²SCAN+rVV10", "program": "our DFT code", "energy_above_hull_meV_per_atom": 26, "magnetic_order": "none"}, "notes_on_the_results": {"notes": ["Part of W 5d lies far down, among the s bands, which pull its lower mark down to −8.3 eV, so that isn't given as a value."]}, "run_times": {"this_property": ["Our DFT code, r²SCAN+rVV10 single point with density of states (12 atoms, 300 k-points, 1,083-point k-mesh for the density of states): 35 s on 16 vCPUs (AMD EPYC)."]}}